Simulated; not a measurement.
{"step": "Mo((CH3)3CN)2(N(CH3)2)(NH2)* → Mo((CH3)3CN)2(HN(CH3)2)(NH)*", "face": "β-Mo₂N(001)", "about": "Part of a network of reactions for the thermal atomic layer deposition of Mo2N on itself. The slab was cut from the crystal at rev-vdW-DF2's lattice (a = 4.244, c = 7.987 Å), and is 10.3 Å thick, with its lowest 67% of atoms held and Mo and N outermost. In rev-vdW-DF2 it had the lowest surface energy of 12 endings with the film's own formula, of 8 low-index faces that aren't polar, each in its smallest cell. In rev-vdW-DF2's tests of this slab with Cl, CO and an adatom, a finer k-mesh than the energies' moved an energy of adsorption by up to 0.03 eV (1.3%), a wider cell (where the site was the same) by 0.01 eV (0.4%), and more held layers by 0.01 eV (0.6%), where the percentages are of those energies' mean size. In rev-vdW-DF2 3.5% of the bulk crystal's phonon modes are imaginary, down to 125i cm⁻¹, so it may distort, though this slab didn't. By that functional's static energies this ending would take up more N wherever the film is stable, so a lone fragment here binds to a face that would probably be partly covered. Vibrations are taken on a rigid slab, so by the reduced mass the stretch of a bond to one of its N, other than H's, can be a quarter or more too low. The film is taken to be this form of the crystal, though it may grow in another, or be amorphous.", "method": "Plane-wave PAW DFT in our DFT code. rev-vdW-DF2 made the structures and vibrations, from starts that learned potentials proposed, and r²SCAN+rVV10, optB88-vdW and RPBE are single points on those structures. optB88-vdW is close kin to rev-vdW-DF2, so their agreement shows little, and RPBE has no dispersion, so it binds large fragments too weakly. A star marks what is adsorbed. Each fragment is alone in its cell on a clean face, where a film that grows is crowded and rough. Energies are electronic, with no zero-point energy unless they say so. The slab is Mo108N54, with its lowest 108 atoms held, in a cell of 1.62 nm² by 30 Å, with a dipole correction. Its k-mesh is 2×2 shifted for structures and 2×2 shifted for energies, which are extrapolated from a Gaussian smearing of 0.2 eV. Each energy had a search for lower electronic states. rev-vdW-DF2's also tested for a magnet, and the other methods have spin only where it found one. Wavenumbers are with the slab held still, so by the reduced mass the stretch of a bond to one of its atoms is too low, by up to about half where that atom is much the lighter. Reactants and products are each at their lowest found, and apart, from runs that aren't among those timed here. Atoms count as bonded within 1.22 times the sum of their covalent radii plus 0.1 Å, and hollows of different stacking aren't told apart.", "search": "The learned potential PET-MAD began 18 scans and 40 guesses with the bonds half made, and refined the lowest, which it also tried at 24 other places. Another learned potential climbed from 32 copies of the lowest tops. DFT tried 2 of the lowest paths, and a lower one may exist. Moves between sites and conformers are taken to be faster than the step. One calculator jumped between all these structures, which is the likely cause of any warning on its trajectory's energy.", "known_errors": ["Against 15 barriers of small molecules on Ru, Rh, Ir and NiAl, derived from measurements (three are those of functionals that match molecular beams, one of them RPBE), the mean absolute error was 0.41 eV (46% of the mean size) in rev-vdW-DF2, 0.50 (55%) in r²SCAN+rVV10, 0.35 (39%) in optB88-vdW and 0.16 (18%) in RPBE. On average rev-vdW-DF2 put the 7 from the gas 0.56 eV (77%) too low, the 5 splittings on the surface 0.29 eV (31%) too low and the 3 recombinations 0.28 eV (22%) too high. In rev-vdW-DF2, 29 differences between them of over 0.2 eV (0.87 on average) were 58% off, and 86% had the right sign. So rev-vdW-DF2 missed our pass mark (0.2 eV and 25%, with differences under 50% off and 85% right in sign). RPBE met it. Trends between faces are barely tested. No measured case had a halogen, a precursor or a large ligand, or was on Mo or a silicide.", "In all 26 whole reactions that were checked against tabulated enthalpies (of metal halides, carbonyls and RuO₄), all four methods put the way from the gaseous precursor to the film too far uphill, by a mean 1.6 to 1.9 eV a molecule (47% to 57% of the mean size). Their spread doesn't show this error, and how it's shared among the steps is unknown.", "A random 162 steps were searched again on PET-MAD alone, about three times as hard and from another seed. In rev-vdW-DF2 its top was over 0.1 eV lower (about 14% of a typical barrier) in 24, and that much higher in 11. Only 10 of the lower ones were converged saddles that lead to the products, and those were at most 0.5 eV lower.", "As a test of the program alone, VASP made r²SCAN+rVV10 single points on the same structures for 1099 steps of smaller fragments without spin. Its barriers differed from our DFT code's by a mean 0.004 eV (0.6% of their mean size), and by at most 0.03."], "outcome": "The top is a saddle that was converged on DFT's forces, with a negative curvature along its mode. DFT relaxations from its two sides gave the structures before and after it. Those could stop at 0.05 eV/Å, so either may be a shelf and no true minimum.", "top_above_the_reactants_eV": {"rev-vdW-DF2": 2.05, "r²SCAN+rVV10": 2.13, "optB88-vdW": 2.06, "RPBE": 1.69, "range": "0.44 eV, 22% of their mean size (0.08 eV without RPBE)"}, "reaction_energy_eV": {"rev-vdW-DF2": 1.46, "r²SCAN+rVV10": 1.53, "optB88-vdW": 1.43, "RPBE": 1.13, "range": "0.40 eV, 29% of their mean size (0.10 eV without RPBE)", "signs": "agree"}, "rates": {"about": "By transition-state theory, at kT/h over the highest in free energy of the top and the two sides, with no tunnelling, diffusion or count of equivalent paths. Where two fragments meet, a constant is per site, and is to be multiplied by both coverages. The adsorbate's atoms vibrate harmonically on a rigid slab, with imaginary modes and those under 50 cm⁻¹ raised to that, which understates the entropy of what is loosely bound.", "°C": [200, 300, 400], "forward": {"rev-vdW-DF2_zero_point_change_to_the_top_eV": -0.19, "rev-vdW-DF2_prefactor_over_the_top_at_300_°C_per_s": "7.8e+13", "log10_rate_constant_per_s": {"rev-vdW-DF2": [-5.9, -2.4, 0.1], "r²SCAN+rVV10": [-6.8, -3.1, -0.5], "optB88-vdW": [-6.1, -2.5, 0.0], "RPBE": [-2.2, 0.7, 2.7], "range": [4.6, 3.8, 3.2], "range_without_RPBE": [0.9, 0.7, 0.6]}}, "backward": {"rev-vdW-DF2_zero_point_change_to_the_top_eV": -0.17, "rev-vdW-DF2_prefactor_over_the_top_at_300_°C_per_s": "7.0e+12", "log10_rate_constant_per_s": {"rev-vdW-DF2": [8.3, 9.1, 9.7], "r²SCAN+rVV10": [8.1, 9.0, 9.6], "optB88-vdW": [7.8, 8.7, 9.4], "RPBE": [8.5, 9.3, 9.9], "range": [0.7, 0.6, 0.5], "range_without_RPBE": [0.5, 0.4, 0.3]}}}, "in_rev-vdW-DF2": {"apart": {"Mo((CH3)3CN)2(N(CH3)2)(NH2)*": "Mo to 4 Mo; N to 1 Mo (×4)", "Mo((CH3)3CN)2(HN(CH3)2)(NH)*": "Mo to 4 Mo; N to 1 Mo (×3)"}, "along_the_path": {"before": {"eV_against_the_top_on_the_structures_mesh": -1.17, "parting_N39–H40_Å": 1.02, "forming_N34–H40_Å": 2.75, "bonded": "Mo to 4 Mo; N to 1 Mo (×3)"}, "top": {"eV_against_the_top_on_the_structures_mesh": 0.0, "parting_N39–H40_Å": 1.3, "forming_N34–H40_Å": 1.29, "bonded": "Mo to 4 Mo; H to 1 Mo; N to 1 Mo (×3)"}, "after": {"eV_against_the_top_on_the_structures_mesh": -0.6, "parting_N39–H40_Å": 2.56, "forming_N34–H40_Å": 1.03, "bonded": "Mo to 4 Mo; N to 1 Mo (×3)"}}, "at_the_top": {"bonds_to_the_slab_Å": {"Mo1–Mo(s)": [2.73, 2.81, 2.89, 3.09], "H13–Mo(s)": [2.15], "N15–Mo(s)": [2.03], "N29–Mo(s)": [2.0], "N39–Mo(s)": [2.02]}, "own_bonds_Å": {"C2–C6": 1.54, "C6–C7": 1.54, "C6–C11": 1.54, "Mo1–N15": 1.97, "C6–N15": 1.46, "C16–C20": 1.54, "C20–C21": 1.54, "C20–C25": 1.54, "Mo1–N29": 1.92, "C20–N29": 1.46, "Mo1–N34": 2.27, "C30–N34": 1.46, "N34–C35": 1.46, "Mo1–N39": 2.18, "N34–H40": 1.29, "N39–H40": 1.3}, "bader_charge_e": -1.28, "bader_charges_e": {"Mo1": 1.37, "C2": 0.03, "C6": 0.38, "C7": 0.02, "C11": -0.02, "N15": -1.14, "C16": -0.01, "C20": 0.39, "C21": 0.01, "C25": -0.0, "N29": -1.1, "C30": 0.32, "N34": -1.09, "C35": 0.32, "N39": -1.26}, "work_function_eV": {"clean": 4.16, "with_it": 3.27}, "d_band_centre_of_the_bonded_atoms_when_clean_eV": -0.3, "largest_move_of_a_slab_atom_Å": 0.23, "wavenumbers_cm-1": "1364i 47 68 75 78 89 98 112 118 127 138 149 161 174 189 192 208 216 225 229 234 256 258 269 275 287 310 321 325 340 355 366 376 400 408 431 490 506 510 522 523 571 582 606 636 748 770 773 866 870 881 889 905 917 923 965 974 979 988 1007 1009 1025 1059 1117 1128 1142 1149 1179 1185 1189 1191 1199 1270 1279 1294 1314 1342 1351 1380 1398 1399 1401 1406 1409 1417 1421 1423 1427 1430 1437 1439 1441 1450 1459 1466 1468 1514 1553 2703 2749 2767 2838 2841 2879 2892 2900 2939 2942 2953 2959 2959 2963 2964 2990 3006 3008 3011 3013 3015 3017 3023 3045 3353", "structure_Å": "Mo1 0.00 0.00 1.85; C2 -0.87 2.45 4.33; H3 -0.05 1.80 4.67; H4 -1.80 1.87 4.31; H5 -0.98 3.27 5.05; C6 -0.56 3.02 2.93; C7 0.69 3.91 3.02; H8 1.56 3.34 3.37; H9 0.52 4.76 3.71; H10 0.92 4.33 2.02; C11 -1.78 3.87 2.51; H12 -2.65 3.23 2.30; H13 -1.47 4.48 1.62; H14 -2.06 4.60 3.28; N15 -0.32 1.94 1.97; C16 3.81 1.20 2.63; H17 4.46 1.06 1.73; H18 3.18 2.10 2.53; H19 4.50 1.35 3.47; C20 2.94 -0.06 2.80; C21 2.28 -0.03 4.19; H22 1.67 -0.93 4.34; H23 1.65 0.86 4.30; H24 3.05 0.01 4.98; C25 3.81 -1.32 2.70; H26 3.18 -2.23 2.69; H27 4.52 -1.40 3.54; H28 4.43 -1.26 1.78; N29 1.91 -0.09 1.76; C30 -1.39 -1.02 4.53; H31 -2.11 -1.74 4.95; H32 -0.39 -1.49 4.57; H33 -1.38 -0.13 5.18; N34 -1.73 -0.71 3.14; C35 -3.12 -0.28 3.04; H36 -3.42 -0.12 1.99; H37 -3.32 0.66 3.58; H38 -3.80 -1.06 3.46; N39 -0.20 -2.17 1.91; H40 -1.27 -1.75 2.53; H41 0.47 -2.77 2.40; Mo(s) 1.89 -0.08 -0.24; Mo(s) -2.21 -0.08 -0.30; Mo(s) -0.24 -2.11 -0.11; Mo(s) -0.24 1.93 -0.06; Mo(s) -2.30 4.17 -0.34"}}, "run_times": ["a search for a fragment's poses with the learned potential PET-MAD (203 atoms): 2,222 s on 16 vCPUs (AMD EPYC).", "a search for a step's saddles with the learned potential PET-MAD (203 atoms): 5,478 s on 16 vCPUs (Intel Xeon).", "rev-vdW-DF2 search for a saddle and its ends in our DFT code, with the learned potential PET-MAD choosing the steps (203 atoms): 5,668 s on 16 vCPUs (Intel Xeon).", "rev-vdW-DF2 relaxation of a slab in our DFT code (162 atoms): 446 s on 16 vCPUs (Intel Xeon).", "rev-vdW-DF2 single point on a slab in our DFT code, with a search for lower electronic states, 3 runs (162 to 203 atoms): 199 to 2,390 s each on 16 vCPUs (AMD EPYC, Intel Xeon).", "r²SCAN+rVV10 single point on a slab in our DFT code, with a search for lower electronic states, 2 runs (162 to 203 atoms): 519 to 1,142 s each on 16 vCPUs (Intel Xeon).", "optB88-vdW single point on a slab in our DFT code, with a search for lower electronic states, 2 runs (162 to 203 atoms): 121 to 134 s each on 16 vCPUs (AMD EPYC).", "RPBE single point on a slab in our DFT code, with a search for lower electronic states, 2 runs (162 to 203 atoms): 101 to 124 s each on 16 vCPUs (AMD EPYC, Intel Xeon).", "searches for saddles and their ends with a learned potential, and not DFT (203 atoms): 25 s on one shared H100.", "rev-vdW-DF2 force constants of an adsorbate by finite differences in our DFT code, 7 runs (203 atoms): 1,977 to 11,854 s each on 16 vCPUs (AMD EPYC, Intel Xeon)."]}